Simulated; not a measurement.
{"formula": "LaCr4Al8", "space_group": "I4/mmm", "property": "electric field gradients and quadrupole couplings", "method": {"name": "r²SCAN", "program": "dft", "known_error": "In our tests on 74 crystals, none a known magnet or with a U, 83 quadrupole couplings lay typically 10% from the measured ones, but small ones can be far off, and in four salts with nearly degenerate d orbitals Fe's Mössbauer splittings were mostly 1.6 to 3 times too large."}, "notes": ["The gradients are for atoms at rest. Vzz is the tensor's principal value of largest size. A coupling is the size of eQVzz/h, for the isotope's tabulated quadrupole moment Q (Stone, IAEA, INDC(NDS)-0833, 2021). A site's number counts its element's sites in the structure's order.", "The gradients are those of the magnetic state, whose order, uneven filling of the orbitals or slight distortion can give a site a gradient or an asymmetry that the structure's symmetry forbids. Where it makes a site's atoms differ, the largest is given. An NQR line leaves out the hyperfine field of that order, which would split it.", "The remaining notes are on the crystal's structure and ground state.", "r²SCAN puts the magnetic metals Cr, Fe and Co too low in energy beside many of their compounds, so one that has been made can seem unstable, most of all where that element is among its competing phases.", "r²SCAN can give a metal moments that are too large, or that the real one lacks, and can choose the wrong order."], "caution": "Some of these results are doubtful; see the notes after them.", "values": {"sites": {"La": {"Vzz_1e21_V_per_m2": 8.12, "asymmetry": 0.0, "isotope": "139La", "quadrupole_coupling_size_MHz": 40.5, "highest_NQR_line_MHz": 8.67}, "Cr": {"Vzz_1e21_V_per_m2": -3.03, "asymmetry": 0.61, "isotope": "53Cr", "quadrupole_coupling_size_MHz": 11.0, "highest_NQR_line_MHz": 5.82}, "Al1": {"Vzz_1e21_V_per_m2": 1.98, "asymmetry": 0.27, "Vzz_axis": "along c", "isotope": "27Al", "quadrupole_coupling_size_MHz": 7.01, "highest_NQR_line_MHz": 2.07}, "Al2": {"Vzz_1e21_V_per_m2": 2.58, "asymmetry": 0.59, "Vzz_axis": "at right angles to c", "isotope": "27Al", "quadrupole_coupling_size_MHz": 9.13, "highest_NQR_line_MHz": 2.58}}}, "structure": {"cell": {"a": 9.152, "c": 5.23}, "sites": [["La", "2a", 0, 0, 0], ["Cr", "8f", 0.25, 0.25, 0.25], ["Al", "8i", 0.3519, 0, 0], ["Al", "8j", 0.2709, 0.5, 0]], "relaxed_in": "r²SCAN", "starting_structure": "a calculated one from the Materials Project"}, "ground_state": {"method": "r²SCAN", "program": "dft", "energy_above_hull_meV_per_atom": 9, "magnetic_order": "antiferromagnetic"}, "notes_on_the_results": {"notes": ["By Löwdin's projections, Al1's p orbital along the axis of Vzz holds 0.65 electrons, and the two across it 0.80 each on average; Al2's p orbital along the axis of Vzz holds 0.66 electrons, and the two across it 0.83 each on average. These counts move charge from anions to cations, so they compare only between sites with like neighbours, and to about 0.03 electron. In our tests an imbalance of under 0.2 electron followed the gradient poorly.", "At La and Cr, a coarser mesh of k-points may change the gradient by up to a quarter, or by 0.04 × 10²¹ V/m² where it is small."]}, "run_times": {"this_property": ["r²SCAN single point with electric field gradients, 2 runs (26 atoms, spin-polarised): 30 s (128 k-points) and 35 s (250 k-points) on 16 vCPUs (AMD EPYC).", "r²SCAN single point (26 atoms, 192 k-points, spin-polarised): 54 s on 16 vCPUs (AMD EPYC).", "Together these used 32 vCPU-minutes."]}}